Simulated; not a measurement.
{"formula": "Ca3Ir(CN)3", "space_group": "P6_3/m", "property": "surface energy and band edges", "of": {"face": "(1 0 -1 0)", "termination": "N, with Ca at 0.33 Å beneath it as cut"}, "method": {"name": "r²SCAN on a slab, with HSE06 for the band edges that are marked so", "program": "dft", "known_error": "In our tests on ten faces, ionisation energies were on average 0.4 eV off in HSE06 and 0.8 in r²SCAN, and up to 1.1 and 1.7 too low (MgO), and seven faces' affinities 0.3 and 0.4 eV off on average, and up to 0.9 and 1.2; the surface energy is untested."}, "notes": ["The band edges are the crystal's own, and leave out the face's states in the gap.", "The cut breaks 9.2 Ca–C (2.68 to 3.04 Å) and 9.2 Ca–N (2.36 to 2.80 Å) bonds per nm², for the two new faces together.", "The slab is bare and stoichiometric. A learned potential (PET-OMat) chose its cut and starting positions, from which r²SCAN relaxed it, with its middle held. A reconstruction may have been missed.", "The values leave out spin–orbit coupling."], "values": {"surface_energy_J_per_m2": 0.62, "ionisation_energy_eV": 3.35, "electron_affinity_eV": 2.4, "ionisation_energy_hse06_eV": 3.48, "electron_affinity_hse06_eV": 2.04, "gap_at_face_eV": 0.83, "filled_surface_states_above_valence_top_eV": 0.12, "tensile_surface_stress_averaged_over_directions_N_per_m": 0.9, "outer_atoms_move_out_from_slab_middle_A": {"N": 0.09}}, "structure": {"cell": {"a": 8.564, "c": 5.067}, "sites": [["Ca", "6h", 0.3566, 0.0626, 0.25], ["Ir", "2c", "1/3", "2/3", 0.25], ["C", "6h", 0.1353, 0.7044, 0.25], ["N", "6h", 0.0185, 0.748, 0.25]], "relaxed_in": "r²SCAN", "starting_structure": "a guess, made by putting other elements into a known structure and scaling its cell", "slab": {"atoms": 60, "thickness_A": 22.2, "surface_cell": {"a": 5.07, "b": 8.56, "gamma": 90.0}}}, "ground_state": {"method": "r²SCAN", "program": "dft", "energy_above_hull_meV_per_atom": 13, "magnetic_order": "none"}, "notes_on_the_results": {"notes": ["The band edges in HSE06 rest on its gap for the crystal, of 1.43 eV. In our tests on eight semiconductors of Ru or Ir, HSE06's gaps were 0.3 eV wider than measured on average, and r²SCAN's were the nearer in six.", "The remaining notes are on the crystal's structure and ground state.", "At its size, the gap in r²SCAN is typically 20 to 40% too narrow, by our tests, and can be under half the real one."]}, "run_times": {"this_property": ["The learned potential PET-OMat, first guess at the structure, which DFT may not use (20 atoms): 10 s on 4 vCPUs (AMD EPYC).", "The learned potential PET-OMat, screening and relaxations of candidate slabs, 4 runs: from 2.5 min (at most 128 atoms, 1 face) to 13 min (at most 128 atoms, 13 faces) on 16 vCPUs (AMD EPYC), summing to 25 min.", "r²SCAN relaxation in a fixed cell, 6 runs (cell with vacuum): from 15 s (80 atoms, 9 k-points, 4 steps) to 63 s (100 atoms, 10 k-points, 5 steps) on 16 vCPUs (AMD EPYC), summing to 3.0 min.", "r²SCAN single point, 7 runs (cell with vacuum): from 14 s (60 atoms, 16 k-points) to 49 s (100 atoms, 12 k-points) on 16 vCPUs (AMD EPYC), summing to 3.5 min.", "r²SCAN single point, 5 runs: from 19 s (20 atoms, 112 k-points) to 42 s (40 atoms, 8 k-points, cell with vacuum) on 4 vCPUs, summing to 2.5 min.", "r²SCAN single point with band energies, 3 runs (cell with vacuum): from 35 s (80 atoms, 16 k-points, bands at 8 k-points) to 2.4 min (100 atoms, 12 k-points, bands at 18 k-points) on 16 vCPUs (AMD EPYC), summing to 4.0 min.", "r²SCAN single point with band energies (20 atoms, 96 k-points, bands at 1 k-point): 14 s on 4 vCPUs (Intel Xeon).", "HSE06 single point with band energies (20 atoms, 96 k-points, bands at 1 k-point): 37 s on 16 vCPUs (AMD EPYC).", "HSE06 single point (20 atoms, 96 k-points): 1.8 min on 16 vCPUs (AMD EPYC).", "HSE06 single point with band energies (20 atoms, 96 k-points, bands at 1 k-point): 55 s on 16 vCPUs (AMD EPYC).", "HSE06 single point, 3 runs (cell with vacuum): from 51 s (60 atoms, 4 k-points) to 2.7 min (60 atoms, 8 k-points) on 16 vCPUs (AMD EPYC), summing to 4.5 min.", "Together these used 12 vCPU-hours.", "These runs were for 3 cuts of its faces together."]}}